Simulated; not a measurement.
{"fragment": "CH3CH(CH3)NCCHN", "formula": "C5H8N2", "face": "CoAl(110)", "about": "Part of a network of reactions for the thermal atomic layer deposition of CoAl on itself. The slab was cut from the crystal at rev-vdW-DF2's lattice (a = 2.839 Å), and is 6.2 Å thick, with its lowest 50% of atoms held and Al and Co outermost. It's the face that NiAl and RhAl have lowest in rev-vdW-DF2, and its surface energy is 5% above that of CoAl's own lowest, (210), at the middle of the film's range of chemical potentials. In rev-vdW-DF2's tests of this slab with Cl, CO and an adatom, a finer k-mesh than the energies' moved an energy of adsorption by up to 0.02 eV (0.8%), a wider cell (where the site was the same) by 0.006 eV (0.3%), and more held layers by 0.04 eV (1.9%), where the percentages are of those energies' mean size. The clean slab has no moment in rev-vdW-DF2, but r²SCAN+rVV10 has a magnetic state that is 41 meV an atom lower, which isn't used.", "method": "Plane-wave PAW DFT. rev-vdW-DF2 made the structures and vibrations, from starts that learned potentials proposed, and r²SCAN+rVV10, optB88-vdW and RPBE are single points on those structures. optB88-vdW is close kin to rev-vdW-DF2, so their agreement shows little, and RPBE has no dispersion, so it binds large fragments too weakly. A star marks what is adsorbed. Each fragment is alone in its cell on a clean face, where a film that grows is crowded and rough. Energies are electronic, with no zero-point energy unless they say so. The slab is Al32Co32, with its lowest 32 atoms held, in a cell of 0.91 nm² by 25 Å, with a dipole correction. Its k-mesh is 2×2 shifted for structures and 3×3 shifted for energies, which are extrapolated from a Gaussian smearing of 0.2 eV. Each energy had a search for lower electronic states. rev-vdW-DF2's also tested for a magnet, and the other methods have spin only where it found one. Free molecules and solids were relaxed in rev-vdW-DF2 too, in cells and meshes of their own, and each method has one cutoff for them and the slab. Atoms count as bonded within 1.22 times the sum of their covalent radii plus 0.1 Å, and hollows of different stacking aren't told apart. Wavenumbers are with the slab held still, so by the reduced mass the stretch of a bond to one of its atoms is too low, by up to about half where that atom is much the lighter.", "search": "The learned potential PET-MAD relaxed 112 starts, which were made by docking it at random sites. It then tried 96 changes to the lowest. Another learned potential relaxed 144 more starts. DFT relaxed 5 of the proposed structures.", "known_errors": ["Against 9 binding energies of H, O and small molecules on Ru, Rh and Ir, derived from measurements, the mean absolute error was 0.33 eV (29% of the mean size) in rev-vdW-DF2, 0.49 (43%) in r²SCAN+rVV10, 0.33 (29%) in optB88-vdW and 0.29 (25%) in RPBE. In rev-vdW-DF2, all of them were too strong. RPBE's error is mostly that of NH₃ and two alkanes, which it binds too weakly or not at all. In rev-vdW-DF2, 7 differences between them of over 0.2 eV (0.61 on average) were 25% off, and 100% had the right sign. So rev-vdW-DF2 missed our pass mark (0.2 eV and 25%, with differences under 50% off and 85% right in sign). Trends between faces are barely tested. No measured case had a halogen, a precursor or a large ligand, or was on Mo or a compound.", "A random 75 early fragments were searched again, about three times as hard and from another seed. In rev-vdW-DF2 that found a state over 0.1 eV lower (3% of a mean formation energy) in 6 of them, by at most 0.8 eV. The larger ones among them had had about 50 to 65 starts on PET-MAD, where later ones have 112."], "first_starts_that_became_something_else_on_PET-MAD": {"CH3CH(CH3)NCCN* + H*": 2}, "formation_energy_eV": {"reaction": "5 CH4(g) + 2 NH3(g) → CH3CH(CH3)NCCHN* + 9 H2(g)", "rev-vdW-DF2": 4.37, "r²SCAN+rVV10": 4.84, "optB88-vdW": 4.29, "RPBE": 6.75, "range": "2.46 eV, 49% of their mean size (0.55 eV without RPBE)", "signs": "agree"}, "in_rev-vdW-DF2": {"bonded": "N to 1 Al and 1 Co; C to 1 Al and 2 Co; C to 1 Co; N to 2 Al and 1 Co", "bonds_to_the_slab_Å": {"N11–Al(s)": [1.97], "N11–Co(s)": [2.09], "C12–Co(s)": [1.89, 2.04], "C12–Al(s)": [2.44], "C13–Co(s)": [2.04], "N15–Al(s)": [1.9, 1.94], "N15–Co(s)": [2.04]}, "own_bonds_Å": {"C1–C5": 1.52, "C5–C7": 1.53, "C5–N11": 1.49, "N11–C12": 1.36, "C12–C13": 1.41, "C13–N15": 1.38}, "bader_charge_e": -2.12, "bader_charges_e": {"C1": 0.02, "C5": 0.33, "C7": 0.02, "N11": -1.33, "C12": 0.03, "C13": 0.35, "N15": -1.62}, "work_function_eV": {"clean": 5.0, "with_it": 3.97}, "d_band_centre_of_the_bonded_atoms_when_clean_eV": -0.72, "moment_of_the_cell_μB": 1.03, "largest_move_of_a_slab_atom_Å": 0.18, "wavenumbers_cm-1": "61 75 81 189 216 232 240 266 321 366 382 413 463 477 515 600 720 794 798 889 908 928 1032 1110 1113 1142 1151 1251 1305 1323 1346 1366 1428 1430 1441 1451 1469 2887 2933 2939 2998 3008 3014 3018 3038", "poses_and_their_eV_above_it_on_the_structures_mesh": [["N to 1 Al and 1 Co; C to 1 Al and 2 Co; C to 1 Co; N to 2 Al and 1 Co", 0.0], ["N to 1 Al and 1 Co; C to 1 Al and 2 Co; C to 1 Co; N to 2 Al and 1 Co", 0.07], ["N to 1 Al and 1 Co; C to 2 Al and 1 Co; C to 1 Co; N to 1 Al and 2 Co", 0.31]], "structure_Å": "C1 0.00 0.00 3.44; H2 0.77 0.37 2.75; H3 0.06 0.57 4.37; H4 0.22 -1.05 3.66; C5 -1.39 0.16 2.83; H6 -1.56 1.22 2.59; C7 -2.51 -0.32 3.76; H8 -2.36 -1.37 4.04; H9 -3.49 -0.21 3.27; H10 -2.51 0.28 4.68; N11 -1.51 -0.55 1.53; C12 -1.05 -1.81 1.31; C13 -1.22 -3.11 1.83; H14 -1.90 -3.38 2.65; N15 -0.49 -4.03 1.12; Al(s) -2.78 -0.66 0.03; Co(s) -0.16 -0.83 -0.04; Co(s) -1.79 -3.06 -0.13; Al(s) -1.04 -5.49 0.03; Al(s) 0.81 -3.13 -0.01"}, "notes_on_the_results": {"doubts": ["It has a moment, but r²SCAN+rVV10 would make the whole slab a magnet. So that method ran without spin, and its energy includes rev-vdW-DF2's change with spin, of -0.01 eV."]}, "run_times": ["a search for a fragment's poses with the learned potential PET-MAD (79 atoms): 549 s on 16 vCPUs (Intel Xeon).", "relaxations with a learned potential, and not DFT (79 atoms): 22 s on one shared H100.", "rev-vdW-DF2 relaxation of a slab, 6 runs (64 to 79 atoms): 17 to 524 s each on 16 vCPUs (AMD EPYC, Intel Xeon).", "rev-vdW-DF2 single point on a slab, with a search for lower electronic states, 4 runs (64 to 79 atoms): 11 to 434 s each on 16 vCPUs (AMD EPYC, Intel Xeon).", "r²SCAN+rVV10 single point on a slab, with a search for lower electronic states, 2 runs (64 to 79 atoms): 66 to 139 s each on 16 vCPUs (AMD EPYC, Intel Xeon).", "optB88-vdW single point on a slab, with a search for lower electronic states, 2 runs (64 to 79 atoms): 23 to 1,204 s each on 16 vCPUs (AMD EPYC, Intel Xeon).", "RPBE single point on a slab, with a search for lower electronic states, 2 runs (64 to 79 atoms): 18 to 1,136 s each on 16 vCPUs (AMD EPYC, Intel Xeon).", "rev-vdW-DF2 force constants of an adsorbate by finite differences in the DFT code, 3 runs (79 atoms): 281 to 690 s each on 16 vCPUs (AMD EPYC, Intel Xeon)."]}